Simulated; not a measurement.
{"material": "amorphous SiO₂/largely crystalline HfO₂ with an oxide layer of 50% Na and 50% Zr", "family": "dipole layers between amorphous silica and largely crystalline hafnia", "design": {"dopant": "Zr", "codopant": "Na", "share": 50}, "added_cations_1e14_per_cm2": {"Na": 3.63, "Zr": 3.63}, "method": "Learned potentials made this structure. NEP89 quenched the two films, and PET-MAD relaxed them, and then, with every mass set to 25 u, melted the middle of the stack at 5000 K, held it at 3200 K for 4.5 ps, cooled it to 1400 K in 9 ps and then to 100 K, and relaxed it. r²SCAN at 500 eV (PAW, Γ point, dipole correction) then relaxed it for up to 12 steps, towards 0.12 eV/Å. Atoms tagged 0 stayed where the potentials put them, and those tagged 2 moved as one body. The undoped stacks' and crystalline oxides' values were calculated beforehand in the DFT code, with the same PAW files. A threshold shift is the vacuum step of a blank, which is the same stack with a layer of HfO₂, less this stack's.", "check_against_measurements": "This method missed its check: for six elements, differences between mean shifts were 0.32 V off, where 0.25 was allowed and predicting no change gives 0.44. That supports a large change's direction, and not its size. The other quantities are unchecked. No measured shift was compared for Na. No measured shift was compared for Zr.", "limits": "There is no silicon channel, gate metal or fixed charge, and the layer was put at the interface by hand. The potentials have no explicit long-range electrostatics. PET-MAD's energies favour large dipoles more than r²SCAN's do, so it probably exaggerates differences between layers. The slab's free faces can set its gap. The melt's height is fixed by an assumed volume for each oxide, which the added thickness mostly repeats.", "note": "This is one small glass. Its step scatters from glass to glass by 0.6 to 1.2 V, depending on the layer, so only the mean of many is a prediction. A state's shares are as the DFT code divides it among the atoms, and another division would give other shares.", "zero_of_the_shifts": "The blank only adds HfO₂ to HfO₂, which should shift nothing, yet its vacuum step lies 0.26 ± 0.05 V from that of the stack with no layer, for an unknown cause. So the zero of these shifts is unsure by about that much, and those from the blank were mostly more negative than the measured ones.", "threshold_shift_of_all_cells_V": {"mean": -0.966, "standard_error": 0.083, "cells": 127, "mean_from_the_stack_with_no_layer": -0.701}, "r2SCAN": {"vacuum_step_hafnia_less_silica_eV": -0.695, "slab_gap_eV": 4.34, "highest_filled_state_shares": {"O": 0.93, "Si": 0.06, "Hf": 0.0, "Zr": 0.0, "Na": 0.02}, "lowest_empty_state_shares": {"O": 0.39, "Si": 0.0, "Hf": 0.61, "Zr": 0.01, "Na": 0.0}, "threshold_shift_V": -0.271, "largest_force_left_eV_per_angstrom": 0.111, "dopants": {"Na": {"effective_coordination_number": 3.96, "oxygen_bond_angstrom": 2.351, "share_of_its_oxygens_on_Si": 1.0, "share_of_its_oxygens_on_Hf": 0.36}, "Zr": {"effective_coordination_number": 5.23, "oxygen_bond_angstrom": 2.068, "share_of_its_oxygens_on_Si": 0.4, "share_of_its_oxygens_on_Hf": 0.7}}, "Si_O_Si_bridges": 40, "oxygens_on_one_Si": 16, "O_O_bonds": 0}, "HSE06_on_that_structure": {"vacuum_step_hafnia_less_silica_eV": -0.8, "slab_gap_eV": 5.418}, "structure_from_the_learned_potentials": {"cell_angstrom": [10.5, 10.5, 29.0], "elements": "O Si Si Si O O O Si O O O O O O O Si O O Si Si O O Si O O Si O O Si O Si O Si O Si O O O Si O O O O O Si Si O O O Si O O O O Si O O Si O O O O O Si O Si O Si Si Si O O O O Hf O O O Hf Hf O Hf O Hf Hf O O Hf O O O O Hf O O O O Hf Hf O O O Hf O O Hf O O O O Hf O Hf Hf O O Hf Hf Hf O O O O O O O O O Hf O O Hf Hf Hf Hf O O O O Hf O O O O O Zr O Zr Zr O Na O O Na O O O Na Zr O Na O", "tags": "000101011001010100111011011100010111100000010000100101010111101011000101121212111112222212121112122222221121222112121211212212111121221211222111111111111111111111", "positions_angstrom": [[7.743, 0.365, 5.764], [9.655, 6.299, 8.382], [7.18, 1.645, 6.639], [9.546, 8.174, 10.901], [1.966, 5.513, 5.966], [2.958, 4.076, 9.993], [10.245, 7.582, 7.597], [2.723, 9.582, 10.528], [1.724, 0.217, 11.101], [6.762, 8.245, 5.569], [7.498, 1.3, 8.217], [8.624, 1.954, 14.684], [8.402, 5.485, 7.732], [7.965, 9.654, 13.631], [0.429, 5.288, 8.304], [9.928, 6.399, 16.169], [3.124, 0.401, 6.99], [3.268, 7.054, 7.728], [2.827, 7.272, 12.731], [4.014, 4.992, 10.933], [7.99, 8.168, 11.315], [9.973, 4.476, 6.012], [7.318, 8.438, 12.773], [4.991, 4.888, 14.504], [5.882, 6.712, 7.557], [0.08, 6.232, 13.123], [10.075, 9.581, 10.259], [6.927, 10.189, 10.327], [1.796, 0.036, 7.86], [5.55, 1.588, 6.439], [4.544, 6.226, 8.315], [2.562, 8.225, 11.412], [3.195, 3.532, 8.406], [9.468, 6.843, 9.88], [9.204, 1.437, 16.122], [0.138, 0.682, 16.049], [7.991, 0.292, 16.369], [1.057, 1.199, 8.754], [6.973, 10.341, 8.766], [4.412, 6.795, 5.43], [4.245, 4.676, 7.932], [9.366, 8.758, 5.578], [4.045, 2.17, 8.515], [5.02, 4.028, 11.791], [7.913, 9.271, 6.158], [8.308, 4.665, 6.335], [7.144, 5.593, 5.531], [2.264, 9.379, 8.906], [3.327, 5.875, 12.059], [2.872, 6.86, 6.15], [5.365, 10.351, 8.408], [7.344, 7.043, 13.534], [7.734, 9.245, 7.807], [5.808, 8.861, 12.327], [6.051, 6.814, 5.945], [10.077, 1.831, 10.906], [7.751, 3.126, 6.309], [5.696, 10.207, 11.418], [9.858, 5.906, 14.603], [3.709, 8.004, 13.871], [1.563, 6.707, 13.557], [1.903, 3.441, 7.394], [10.196, 7.652, 12.301], [0.908, 4.65, 6.872], [4.741, 6.094, 9.928], [5.632, 3.908, 13.33], [0.64, 10.018, 6.889], [0.274, 8.526, 6.398], [4.538, 0.976, 7.557], [0.367, 0.64, 10.276], [1.712, 7.989, 5.76], [4.224, 10.168, 10.751], [8.737, 3.796, 19.563], [2.052, 5.776, 21.749], [10.095, 2.25, 19.327], [10.026, 2.281, 21.542], [3.395, 4.012, 19.599], [2.053, 9.276, 21.752], [4.662, 2.333, 19.35], [4.361, 5.856, 19.453], [7.174, 4.356, 13.34], [9.834, 5.567, 19.454], [8.244, 8.882, 18.53], [3.519, 9.275, 23.149], [6.183, 0.532, 22.047], [7.298, 2.283, 21.75], [4.771, 5.781, 21.565], [6.183, 7.53, 22.048], [0.645, 0.564, 20.023], [4.814, 0.529, 23.522], [2.21, 3.957, 15.85], [7.629, 4.032, 23.566], [9.933, 9.466, 19.491], [5.906, 4.0, 19.936], [5.691, 5.666, 18.006], [7.296, 9.282, 21.752], [5.35, 2.494, 14.125], [3.519, 2.275, 23.149], [8.776, 2.28, 23.13], [10.068, 7.531, 23.497], [7.628, 0.533, 23.565], [10.024, 5.78, 21.542], [3.518, 5.775, 23.147], [4.77, 9.281, 21.566], [5.845, 7.565, 19.84], [1.914, 0.505, 17.162], [2.371, 7.525, 23.566], [8.713, 0.673, 19.468], [2.371, 4.025, 23.565], [4.814, 7.527, 23.522], [0.939, 0.526, 22.03], [5.857, 7.336, 16.002], [6.866, 5.756, 15.011], [0.939, 4.025, 22.027], [3.478, 0.566, 18.827], [2.37, 0.525, 23.57], [7.196, 4.098, 18.252], [8.776, 5.779, 23.13], [3.804, 2.915, 15.533], [3.983, 3.016, 17.468], [10.069, 4.027, 23.498], [5.861, 0.469, 19.945], [10.066, 0.53, 23.498], [4.814, 4.029, 23.524], [3.255, 7.788, 19.497], [4.772, 2.282, 21.566], [9.113, 2.389, 17.44], [2.993, 1.141, 15.634], [4.483, 9.372, 19.453], [0.796, 9.505, 18.058], [2.054, 2.274, 21.752], [6.886, 7.437, 17.906], [0.938, 7.526, 22.028], [8.775, 9.28, 23.13], [7.182, 0.3, 18.237], [7.298, 5.781, 21.75], [6.342, 2.182, 18.107], [0.51, 7.592, 16.263], [7.629, 7.53, 23.564], [6.183, 4.031, 22.048], [10.024, 9.28, 21.542], [7.435, 4.423, 16.326], [0.742, 4.076, 19.774], [0.366, 7.455, 19.656], [8.053, 6.061, 18.845], [6.909, 0.839, 14.193], [5.737, 9.298, 17.836], [2.104, 4.048, 17.871], [1.766, 7.676, 17.884], [6.135, 0.938, 12.34], [9.521, 9.158, 15.327], [10.49, 5.445, 17.448], [10.249, 4.999, 12.193], [7.989, 5.638, 11.642], [8.387, 6.955, 16.36], [3.027, 8.993, 16.897], [5.511, 10.349, 15.147], [9.456, 2.963, 12.858], [4.523, 8.746, 15.518], [2.844, 5.946, 17.922], [0.63, 3.832, 10.492], [1.246, 2.181, 18.05]]}, "structure_after_r2SCAN": {"cell_angstrom": [10.5, 10.5, 29.0], "elements": "O Si Si Si O O O Si O O O O O O O Si O O Si Si O O Si O O Si O O Si O Si O Si O Si O O O Si O O O O O Si Si O O O Si O O O O Si O O Si O O O O O Si O Si O Si Si Si O O O O Hf O O O Hf Hf O Hf O Hf Hf O O Hf O O O O Hf O O O O Hf Hf O O O Hf O O Hf O O O O Hf O Hf Hf O O Hf Hf Hf O O O O O O O O O Hf O O Hf Hf Hf Hf O O O O Hf O O O O O Zr O Zr Zr O Na O O Na O O O Na Zr O Na O", "tags": "000101011001010100111011011100010111100000010000100101010111101011000101121212111112222212121112122222221121222112121211212212111121221211222111111111111111111111", "positions_angstrom": [[7.743, 0.365, 5.764], [9.655, 6.299, 8.382], [7.18, 1.645, 6.639], [9.439, 8.22, 10.836], [1.966, 5.513, 5.966], [2.856, 4.113, 9.936], [10.245, 7.582, 7.597], [2.621, 9.594, 10.521], [1.609, 0.212, 11.104], [6.762, 8.245, 5.569], [7.498, 1.3, 8.217], [8.339, 2.092, 14.456], [8.402, 5.485, 7.732], [7.765, 9.758, 13.462], [0.429, 5.288, 8.304], [9.589, 6.478, 15.945], [3.124, 0.401, 6.99], [3.268, 7.054, 7.728], [2.657, 7.275, 12.673], [3.899, 5.021, 10.878], [7.869, 8.208, 11.186], [9.973, 4.476, 6.012], [7.16, 8.51, 12.63], [4.691, 4.947, 14.318], [5.882, 6.712, 7.557], [-0.098, 6.252, 12.998], [9.981, 9.617, 10.18], [6.878, 10.267, 10.326], [1.796, 0.036, 7.86], [5.55, 1.588, 6.439], [4.544, 6.226, 8.315], [2.418, 8.226, 11.357], [3.195, 3.532, 8.406], [9.422, 6.873, 9.849], [8.892, 1.592, 15.901], [-0.19, 0.817, 15.808], [7.668, 0.464, 16.16], [1.057, 1.199, 8.754], [6.973, 10.341, 8.766], [4.412, 6.795, 5.43], [4.245, 4.676, 7.932], [9.366, 8.758, 5.578], [4.045, 2.17, 8.515], [4.833, 3.976, 11.687], [7.913, 9.271, 6.158], [8.308, 4.665, 6.335], [7.144, 5.593, 5.531], [2.264, 9.379, 8.906], [3.214, 5.907, 11.99], [2.872, 6.86, 6.15], [5.365, 10.351, 8.408], [7.182, 7.112, 13.375], [7.734, 9.245, 7.807], [5.649, 8.924, 12.192], [6.051, 6.814, 5.945], [9.992, 1.858, 10.826], [7.751, 3.126, 6.309], [5.562, 10.291, 11.318], [9.603, 5.907, 14.419], [3.489, 8.074, 13.79], [1.397, 6.646, 13.46], [1.903, 3.441, 7.394], [10.056, 7.723, 12.256], [0.908, 4.65, 6.872], [4.707, 6.108, 9.923], [5.41, 3.938, 13.229], [0.64, 10.018, 6.889], [0.274, 8.526, 6.398], [4.538, 0.976, 7.557], [0.291, 0.654, 10.239], [1.712, 7.989, 5.76], [4.096, 10.232, 10.665], [8.286, 3.9, 19.318], [1.536, 5.879, 21.484], [9.677, 2.366, 19.063], [9.509, 2.384, 21.277], [2.915, 4.099, 19.315], [1.537, 9.38, 21.486], [4.195, 2.435, 19.089], [3.902, 5.923, 19.187], [6.929, 4.438, 13.211], [9.392, 5.66, 19.21], [7.78, 8.997, 18.27], [3.002, 9.378, 22.884], [5.667, 0.635, 21.782], [6.782, 2.386, 21.485], [4.254, 5.884, 21.3], [5.667, 7.633, 21.782], [0.176, 0.661, 19.753], [4.297, 0.632, 23.257], [1.802, 3.975, 15.548], [7.113, 4.135, 23.301], [9.467, 9.576, 19.221], [5.41, 4.114, 19.679], [5.252, 5.762, 17.756], [6.779, 9.385, 21.487], [5.119, 2.546, 14.046], [3.002, 2.378, 22.884], [8.259, 2.384, 22.865], [9.552, 7.634, 23.232], [7.111, 0.636, 23.3], [9.508, 5.883, 21.277], [3.001, 5.878, 22.882], [4.254, 9.384, 21.301], [5.378, 7.679, 19.571], [1.53, 0.588, 16.964], [1.854, 7.628, 23.3], [8.268, 0.796, 19.144], [1.854, 4.129, 23.3], [4.298, 7.63, 23.257], [0.423, 0.629, 21.765], [5.533, 7.436, 15.781], [6.554, 5.861, 14.822], [0.422, 4.128, 21.762], [3.033, 0.674, 18.604], [1.854, 0.628, 23.305], [6.748, 4.202, 18.03], [8.259, 5.882, 22.864], [3.426, 2.949, 15.29], [3.58, 3.131, 17.203], [9.553, 4.13, 23.233], [5.399, 0.541, 19.671], [9.55, 0.633, 23.232], [4.298, 4.132, 23.258], [2.785, 7.862, 19.3], [4.255, 2.385, 21.301], [8.813, 2.576, 17.179], [2.682, 1.152, 15.449], [4.015, 9.445, 19.188], [0.34, 9.597, 17.796], [1.537, 2.377, 21.486], [6.469, 7.521, 17.682], [0.422, 7.63, 21.762], [8.258, 9.383, 22.865], [6.72, 0.394, 17.968], [6.781, 5.884, 21.485], [5.913, 2.28, 17.863], [0.152, 7.687, 16.016], [7.112, 7.633, 23.299], [5.667, 4.134, 21.783], [9.508, 9.383, 21.277], [7.08, 4.523, 16.133], [0.283, 4.179, 19.532], [-0.097, 7.561, 19.41], [7.615, 6.163, 18.619], [6.661, 0.93, 14.05], [5.271, 9.378, 17.553], [1.658, 4.156, 17.554], [1.341, 7.769, 17.689], [5.908, 1.068, 12.198], [9.305, 9.3, 15.096], [10.138, 5.534, 17.225], [10.081, 5.057, 12.015], [7.806, 5.71, 11.526], [8.054, 7.019, 16.136], [2.64, 9.098, 16.776], [5.244, 10.448, 14.984], [9.251, 3.043, 12.678], [4.212, 8.908, 15.439], [2.437, 6.044, 17.642], [0.538, 3.836, 10.398], [0.881, 2.283, 17.839]]}, "run_times": ["melt and quench of 2 cells with the learned potential PET-MAD, 64 runs (162 atoms): 2,088 to 6,656 s each on 4 vCPUs (AMD EPYC, Intel Xeon).", "r²SCAN relaxation, 127 runs (162 atoms): 109 to 982 s each on 16 vCPUs (AMD EPYC, Intel Xeon).", "HSE06 single point, 4 runs (162 atoms): 477 to 1,001 s each on 16 vCPUs (AMD EPYC, Intel Xeon)."]}